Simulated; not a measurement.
{"material": "amorphous Si₃₅Al₃₄La₃₁ oxide", "family": "amorphous high-κ oxides", "design": {"base": "Al", "second": "La", "second_percent": 31, "third": "Si", "third_percent": 35, "fourth": null, "fourth_percent": 0, "nitrogen": 0}, "nominal_atomic_percent": {"Al": 12.71, "La": 11.59, "O": 62.62, "Si": 13.08}, "method": "One cell of this glass, which learned potentials quenched from the melt and DFT then relaxed. One cell's values scatter about the glass's. Springs kept the hot anions from pairing. So fast a quench leaves more disorder than a real glass has, and the composition may really crystallise or unmix. VASP then calculated the cells in r²SCAN+rVV10 at one k-point, without spin. A cell counts as relaxed if no force is over 0.15 eV/Å. A learned potential proposes how the ions follow a strain or a field, and directions in which it slides are pinned. That can leave one cell's modulus a fifth too high. The moduli are Voigt's averages, an upper bound. Neighbours are counted within 1.32 times the cation's usual distance to its three nearest anions, and their means are over the cations. The mean bond length averages each kind of bond's median. The formation energy is from the elements' crystals and molecules, whose runs had their own cutoff and k-meshes, with no correction. The electrons' responses are plain r²SCAN's. The spectrum is of independent electrons on a finer mesh, with the empty bands raised by HSE06's shift. Tauc's line is fitted where α is 30,000 to 200,000 per cm, and no gap is given where it ends well below the cells' lowest transitions. The index is at 633 nm, from ε∞ in a finite field, with that spectrum's dispersion.", "check_against_measurements": {"summary": "Against measurements on dense films and bulk glasses of oxides and oxynitrides, this method's mean error, and its root-mean-square error in a change, were: density 1% low and 5% (45 cases); Young's modulus 18% low and 21% (29 cases); index 1% high and 3% (34 cases); dielectric constant κ 3% low and 37% (76 cases); Tauc gap 13% low and 23% (31 cases, and 1 with no value). Over amorphous materials of all sorts, they were 1% high and 2% for 50 bond lengths, and 1% high and 13% for 53 coordination numbers. No formation energy or thermal conductivity was compared.", "properties": {"density": {"bar": "met", "least_change_taken_as_resolved": "12%"}, "Young's modulus": {"bar": "missed, with an error in a change of 21% (23% among films), against a bar of 11% and 64% for predicting no change", "least_change_taken_as_resolved": "26%"}, "refractive index": {"bar": "missed, with an error in a change of 4.1% among films, against a bar of 3.5% and 19% for predicting no change", "least_change_taken_as_resolved": "7%"}, "dielectric constant κ": {"bar": "missed, with an error in a change of 37% (45% among films), against a bar of 15% and 90% for predicting no change", "least_change_taken_as_resolved": "57%"}, "Tauc gap": {"bar": "missed, with an error in a change of 23%, against a bar of 9% and 39% for predicting no change", "least_change_taken_as_resolved": "26%"}, "mean bond length": {"bar": "missed, with an error in a change of 2.7% among films, against a bar of 2% and 22% for predicting no change", "least_change_taken_as_resolved": "4%"}, "mean coordination number": {"bar": "missed, with an error in a change of 13% (15% among films), against a bar of 10% and 69% for predicting no change", "least_change_taken_as_resolved": "17%"}}}, "atoms_in_the_cell": {"Al": 13, "La": 11, "O": 62, "Si": 13}, "density_g_per_cm3": 4.106, "youngs_modulus_gpa": 96.921, "mean_coordination": 5.108, "mean_bond_length_angstrom": 2.053, "formation_energy_ev_per_atom": -3.327, "static_dielectric_constant": 11.22, "refractive_index": 1.754, "tauc_gap_ev": 6.354, "bulk_modulus_gpa": 87.255, "shear_modulus_gpa": 36.856, "electronic_dielectric_constant": 3.025, "hse06_gap_between_levels_at_gamma_ev": 5.638, "failures": [], "structure_from_the_learned_potential": {"cubic_cell_side_angstrom": 10.957, "positions_angstrom": {"Al": [[3.468, 2.11, 7.281], [8.458, 9.561, 6.55], [0.246, 8.614, 1.03], [4.134, 7.073, 4.412], [5.786, 10.547, 0.911], [2.396, 5.623, 7.025], [4.849, 4.674, 6.437], [9.59, 5.841, 4.31], [1.815, 9.042, 6.847], [2.404, 2.053, 2.672], [3.295, 9.227, 2.56], [2.691, 7.197, 0.531], [6.655, 2.932, 7.827]], "La": [[0.924, 4.948, 1.968], [8.104, 2.815, 2.807], [3.031, 4.067, 9.763], [9.177, 1.297, 9.575], [5.274, 10.531, 8.254], [10.407, 9.818, 4.01], [7.493, 6.463, 8.895], [2.287, 10.823, 10.292], [5.656, 6.333, 1.227], [5.555, 10.338, 4.616], [0.002, 3.395, 6.307]], "O": [[4.825, 5.61, 3.369], [9.964, 4.497, 3.292], [3.412, 3.98, 7.33], [7.794, 7.34, 0.121], [9.333, 2.352, 0.818], [3.894, 7.864, 1.611], [9.979, 0.689, 2.661], [7.158, 4.209, 1.06], [6.784, 10.151, 6.695], [1.423, 5.078, 5.49], [0.981, 4.883, 8.102], [7.416, 9.922, 0.589], [10.327, 7.507, 8.334], [7.107, 1.255, 4.558], [7.271, 2.926, 9.528], [4.804, 3.581, 5.082], [3.432, 1.642, 1.31], [0.992, 7.049, 0.953], [7.049, 8.122, 2.394], [5.362, 7.928, 9.03], [0.197, 0.766, 0.066], [1.471, 10.249, 5.602], [3.968, 6.131, 5.972], [5.858, 5.188, 10.024], [8.117, 7.732, 6.988], [2.87, 8.277, 10.101], [4.766, 10.241, 2.32], [5.199, 2.014, 7.761], [9.588, 8.681, 1.806], [1.605, 7.378, 6.236], [1.607, 9.534, 1.836], [10.768, 9.16, 10.407], [10.175, 8.661, 6.07], [7.931, 1.891, 7.213], [2.838, 3.687, 3.192], [6.272, 1.249, 1.341], [0.938, 9.693, 8.228], [9.162, 2.66, 5.059], [9.245, 0.123, 5.805], [5.259, 3.124, 2.622], [0.751, 4.262, 10.61], [5.033, 3.041, 10.912], [3.414, 8.927, 7.643], [9.803, 5.85, 6.117], [0.841, 2.426, 2.026], [9.202, 9.952, 8.363], [2.587, 0.789, 3.822], [10.947, 6.967, 3.995], [3.568, 8.85, 4.262], [4.741, 10.651, 10.478], [3.27, 5.541, 0.54], [8.072, 9.088, 4.557], [5.811, 7.793, 4.627], [10.482, 2.873, 8.616], [2.799, 1.598, 8.859], [2.479, 6.615, 3.69], [9.41, 5.156, 9.311], [1.917, 1.951, 6.153], [3.187, 6.311, 8.496], [7.994, 6.359, 4.008], [6.367, 4.575, 7.29], [3.849, 0.458, 6.201]], "Si": [[3.777, 7.789, 8.81], [4.372, 4.071, 3.63], [10.808, 4.399, 9.252], [9.694, 7.311, 6.826], [2.419, 0.586, 5.406], [6.48, 3.819, 10.625], [10.512, 9.076, 8.831], [8.073, 8.551, 1.142], [7.283, 7.784, 4.006], [8.279, 1.432, 5.667], [1.352, 6.572, 4.807], [10.598, 1.498, 1.4], [4.963, 2.174, 1.331]]}}, "structure_relaxed_by_dft": {"cubic_cell_side_angstrom": 10.938, "positions_angstrom": {"Al": [[3.473, 2.113, 7.266], [8.459, 9.539, 6.524], [0.239, 8.599, 1.039], [4.131, 7.068, 4.419], [5.768, 10.521, 0.912], [2.388, 5.616, 7.018], [4.844, 4.668, 6.431], [9.567, 5.821, 4.302], [1.788, 9.029, 6.834], [2.398, 2.059, 2.658], [3.27, 9.217, 2.576], [2.687, 7.182, 0.537], [6.664, 2.926, 7.807]], "La": [[0.903, 4.944, 1.977], [8.085, 2.809, 2.8], [3.019, 4.063, 9.749], [9.174, 1.287, 9.555], [5.26, 10.512, 8.224], [10.4, 9.795, 3.987], [7.459, 6.466, 8.853], [2.285, 10.809, 10.255], [5.641, 6.32, 1.22], [5.563, 10.321, 4.589], [0.01, 3.382, 6.297]], "O": [[4.821, 5.607, 3.372], [9.933, 4.489, 3.264], [3.411, 3.976, 7.326], [7.779, 7.317, 0.124], [9.313, 2.348, 0.813], [3.88, 7.861, 1.621], [9.962, 0.695, 2.671], [7.139, 4.208, 1.06], [6.792, 10.143, 6.687], [1.431, 5.06, 5.473], [0.977, 4.884, 8.079], [7.402, 9.903, 0.597], [10.323, 7.489, 8.329], [7.1, 1.25, 4.552], [7.269, 2.912, 9.509], [4.782, 3.567, 5.081], [3.406, 1.656, 1.281], [0.99, 7.039, 0.951], [7.026, 8.108, 2.402], [5.352, 7.92, 9.009], [0.209, 0.761, 0.076], [1.465, 10.237, 5.589], [3.961, 6.123, 5.974], [5.845, 5.181, 9.994], [8.122, 7.715, 6.961], [2.866, 8.27, 10.096], [4.737, 10.235, 2.318], [5.203, 2.013, 7.741], [9.565, 8.656, 1.818], [1.597, 7.356, 6.239], [1.571, 9.513, 1.885], [10.732, 9.142, 10.404], [10.19, 8.645, 6.067], [7.938, 1.881, 7.202], [2.821, 3.69, 3.189], [6.256, 1.24, 1.343], [0.93, 9.688, 8.223], [9.155, 2.662, 5.046], [9.246, 0.115, 5.782], [5.234, 3.122, 2.608], [0.74, 4.275, 10.593], [5.032, 3.026, 10.873], [3.389, 8.922, 7.634], [9.8, 5.829, 6.101], [0.833, 2.433, 2.029], [9.18, 9.933, 8.35], [2.583, 0.792, 3.803], [10.925, 6.941, 3.982], [3.565, 8.842, 4.275], [4.735, 10.635, 10.452], [3.284, 5.532, 0.542], [8.071, 9.063, 4.56], [5.798, 7.784, 4.646], [10.494, 2.859, 8.606], [2.798, 1.584, 8.836], [2.481, 6.619, 3.685], [9.371, 5.136, 9.243], [1.931, 1.952, 6.14], [3.173, 6.303, 8.491], [7.966, 6.33, 4.018], [6.375, 4.567, 7.266], [3.857, 0.45, 6.179]], "Si": [[3.761, 7.783, 8.796], [4.356, 4.07, 3.627], [10.786, 4.402, 9.227], [9.703, 7.288, 6.815], [2.424, 0.585, 5.389], [6.475, 3.815, 10.598], [10.491, 9.06, 8.828], [8.056, 8.527, 1.149], [7.267, 7.761, 4.015], [8.282, 1.424, 5.655], [1.352, 6.559, 4.801], [10.579, 1.498, 1.402], [4.946, 2.169, 1.316]]}}, "run_times": ["melt and quench on the learned potential PET-MAD-S 1.6 (99 atoms): 8,271 s on 4 vCPUs (AMD EPYC).", "r²SCAN+rVV10 relaxation in VASP, 6 runs (99 atoms): 288 to 1,444 s each on 16 vCPUs (AMD EPYC, Intel Xeon).", "r²SCAN response to a field in VASP, 4 runs (99 atoms): 1,166 to 2,771 s each on 16 vCPUs (AMD EPYC, Intel Xeon).", "r²SCAN+rVV10 force constants in VASP, 4 runs (99 atoms): 640 to 1,504 s each on 16 vCPUs (AMD EPYC, Intel Xeon).", "r²SCAN+rVV10 elastic constants in VASP, 6 runs (99 atoms): 981 to 2,407 s each on 16 vCPUs (AMD EPYC, Intel Xeon).", "HSE06 levels in VASP, 4 runs (99 atoms): 160 to 325 s each on 16 vCPUs (AMD EPYC, Intel Xeon).", "r²SCAN optical spectrum in VASP, 4 runs (99 atoms): 709 to 937 s each on 16 vCPUs (AMD EPYC).", "melt and quench on the learned potential PET-MAD-S 1.6 (with VASP's single points, to correct its pressure), 5 runs (99 atoms): 7,376 to 8,951 s each on 4 vCPUs (AMD EPYC).", "r²SCAN response to a field in VASP (again, by damped steps, as the Born charges had missed their sum rule) (99 atoms): 2,907 s on 16 vCPUs (AMD EPYC)."]}